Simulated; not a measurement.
{"formula": "Mg4CoZn", "space_group": "I4/mcm", "property": "Bader charges", "method": {"name": "r²SCAN, with Bader's analysis of the density", "program": "our DFT code", "known_error": "In our tests on over 100 crystals, our DFT code's and VASP's mean charges of an element differed by 0.01 e in the median, and by about 0.3 e at most, in perchlorates, where our DFT code's match a calculation with all the electrons."}, "notes": ["A Bader charge is not an oxidation state: in a salt it's usually smaller, and in an alloy it also counts how the atoms share the space.", "Our own script averages the atoms' charges, and gives any maximum of the density on a bond between two like atoms of a non-metal or metalloid to those atoms.", "Electrons between the atoms, as in an electride, count as an atom's unless the density has a maximum there.", "The remaining notes are on the crystal's structure and ground state.", "r²SCAN puts the magnetic metals Cr, Fe and Co too low in energy beside many of their compounds, so one that has been made can seem unstable, most of all where that element is among its competing phases.", "r²SCAN can give a metal moments that are too large, or that the real one lacks, and can choose the wrong order."], "structure": {"cell": {"a": 6.367, "c": 11.038}, "sites": [["Mg", "16l", 0.1744, 0.6744, 0.1365], ["Co", "4a", 0, 0, 0.25], ["Zn", "4c", 0, 0, 0]], "relaxed_in": "r²SCAN", "starting_structure": "a calculated one from the Alexandria database"}, "values": {"mean_charges_e": {"Mg": 1.31, "Co": -3.21, "Zn": -2.02}, "mean_basin_volumes_Å3": {"Mg": 9.3, "Co": 39.5, "Zn": 35.1}}, "ground_state": {"method": "r²SCAN", "program": "our DFT code", "energy_above_hull_meV_per_atom": 115, "magnetic_order": "antiferromagnetic"}, "run_times": {"this_property": ["Our DFT code, r²SCAN single point with Bader charges (24 atoms, 192 k-points, spin-polarised): 67 s on 16 vCPUs (AMD EPYC)."]}}